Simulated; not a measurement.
{"formula": "CsAlVF6", "space_group": "Imma", "property": "effective masses", "method": {"name": "r²SCAN+U without spin–orbit coupling or phonons, as the bare bands' conductivity masses, averaged over each edge's carriers at 300 K", "program": "The DFT code and BoltzTraP2 26.3.1"}, "notes": ["A carrier's mass is the harmonic mean over directions.", "The distance to the next band is the least at one k-point, among the states within 0.1 eV of the edge.", "A density-of-states mass is that of one band with both spins which would hold as many carriers.", "The moments are held in their order, which a real crystal may have lost at 300 K. Another order, even of nearly the same energy, can halve or double a heavy mass.", "Values are capped at 50 mₑ. A heavier mass is only rough, and the interpolation's noise can make it far too light.", "These masses can depend strongly on the U, and with the same U two codes differed by a quarter in one of our tests. Real carriers in such a crystal may hop as small polarons, which are left out.", "Coordinates of k are in the reciprocal axes of the conventional cell.", "The remaining notes are on the crystal's structure and ground state.", "In our tests on five chlorides and bromides, the gap in r²SCAN with a U was up to 1.5 eV too narrow. We have tested no fluoride, whose gap may be several eV too narrow.", "r²SCAN+U can choose the wrong magnetic order, or give one to a crystal that really has none."], "caution": "Some of these results are doubtful; see the notes after them.", "values": {"electron_mass_mₑ": 0.5, "electron_masses_by_direction_mₑ": {"along a": 0.48, "along c": 0.5, "along b": 0.51}, "electron_density_of_states_mass_mₑ": 0.31, "effective_density_of_conduction_states_at_300_K_per_cm3": 4.4e+18, "conduction_bottom_at": "Γ", "distance_to_the_next_conduction_band_of_its_spin_eV": 0.98, "distance_to_the_conduction_bottom_of_the_other_spin_eV": 0.23, "hole_mass_mₑ": 7.2, "hole_masses_by_direction_mₑ": {"along b": 2.5, "along c": "over 50", "along a": "over 50"}, "hole_density_of_states_mass_mₑ": 7.4, "effective_density_of_valence_states_at_300_K_per_cm3": 5.1e+20, "valence_top_at": "zone-boundary point k = (0, 0, 1)", "distance_to_the_next_valence_band_of_its_spin_eV": 0.16, "distance_to_the_valence_top_of_the_other_spin_eV": "over 3"}, "structure": {"cell": {"a": 7.109, "b": 7.398, "c": 10.164}, "sites": [["Cs", "4e", 0, 0.25, 0.6157], ["Al", "4c", 0.25, 0.25, 0.25], ["V", "4a", 0, 0, 0], ["F", "4e", 0, 0.25, 0.2893], ["F", "4e", 0, 0.25, 0.9103], ["F", "16j", 0.2163, 0.078, 0.1278]], "relaxed_in": "r²SCAN+U (U = 1 eV on V)", "starting_structure": "a calculated one from the Alexandria database"}, "ground_state": {"method": "r²SCAN+U", "program": "dft", "energy_above_hull_meV_per_atom": 0, "magnetic_order": "ferromagnetic", "kind_of_order_is_decided_in_this_method": false}, "notes_on_the_results": {"notes": ["Holes, whose edge lies at the zone-boundary point k = (0, 0, 1): 2.51 mₑ along b, 78 along c and 160 along a, with a harmonic mean of 7.18. Their density-of-states mass, that of one band with both spins which would hold as many carriers as all their valleys do, is 7.43 mₑ. At the edge's own wavevector, the next band of its spin lies 0.27 eV lower. Among the states within 0.1 eV of the edge, that vertical distance falls to about 0.16 eV. The other spin's edge lies about 5.32 eV lower.", "The remaining notes are on the crystal's structure and ground state.", "The magnetic order is undecided, since the lowest states are too close to rank with confidence.", "The gap depends on the order: in r²SCAN+U and on the same k-points, another state, with opposed spins and no net moment, has a gap that is 0.12 eV wider."], "on_the_method": {"known_error": "We have no test on magnets or on bands as narrow as its holes', whose masses depend strongly on the functional and the U, and whose real carriers often hop as small polarons."}}, "run_times": {"this_property": ["r²SCAN+U single point with band energies, 6 runs (18 atoms, 6×6×6 k-mesh, spin-polarised): from 9 s (bands at 4 k-points) to 44 s (bands at 243 k-points) on 16 vCPUs, summing to 3.0 min.", "BoltzTraP2, band interpolation and Boltzmann transport (18 atoms, 8 bands, 491 irreducible k-points): 14 s on 4 vCPUs (Intel Xeon).", "Together these used 49 vCPU-minutes."]}}